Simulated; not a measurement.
{"formula": "BaHfSb2", "space_group": "R-3m", "property": "plasma frequency and Fermi velocity", "method": {"name": "r²SCAN+rVV10", "program": "The DFT code and BoltzTraP2 26.3.1", "known_error": "In our tests on 28 metals, its plasma frequencies missed the measured ones by 13% in the median and were mostly too high, most of all in the magnets Fe and FeSn, at 1.7 and 2.6 times the measured."}, "notes": ["BoltzTraP2 interpolated the bands from 169 irreducible k-points. The sums over the Fermi surface are at 300 K, without spin–orbit coupling. The plasma frequency is Drude's, unscreened. All electrons are taken to have one mean free path λ, which isn't calculated. Correlations that make electrons heavier are left out."], "values": {"plasma_frequency_eV": 2.18, "rms_fermi_velocity_1e5_m_per_s": 5.79, "resistivity_times_mean_free_path_1e-16_ohm_m2": 60.9, "lowest_plasma_frequency_eV": 1.95, "highest_plasma_frequency_eV": 2.29, "resistivity_times_mean_free_path_along_best_axis_1e-16_ohm_m2": 55.6, "resistivity_times_mean_free_path_along_worst_axis_1e-16_ohm_m2": 75.0}, "structure": {"cell": {"a": 4.338, "c": 23.423}, "sites": [["Ba", "3a", 0, 0, 0], ["Hf", "3b", 0, 0, 0.5], ["Sb", "6c", 0, 0, 0.2333]], "relaxed_in": "r²SCAN+rVV10", "starting_structure": "a calculated one from the Alexandria database"}, "ground_state": {"method": "r²SCAN+rVV10", "program": "dft", "energy_above_hull_meV_per_atom": 8, "magnetic_order": "none"}, "notes_on_the_results": {"notes": ["The plasma frequency is 2.29 eV in the ab plane and 1.95 along c, with a root mean square of 2.18. On their own k-mesh, these sums have 0.17 states per eV and atom at the Fermi level.", "The resistivity times λ is 55.6 × 10⁻¹⁶ Ω m² in the ab plane and 75.0 along c, with a harmonic mean of 60.9."]}, "run_times": {"this_property": ["r²SCAN+rVV10 single point with band energies, 2 runs (4 atoms, 392 k-points): 13 s (bands at 66 k-points) and 18 s (bands at 169 k-points) on 4 vCPUs (AMD EPYC).", "r²SCAN+rVV10 single point with band energies (4 atoms, 392 k-points, bands at 320 k-points): 7 s on 16 vCPUs (AMD EPYC).", "BoltzTraP2, band interpolation and Boltzmann transport, 2 runs (4 atoms, 4 bands): 5 s (66 irreducible k-points) and 6 s (169 irreducible k-points) on 4 vCPUs (AMD EPYC).", "Together these used 4.7 vCPU-minutes."]}}